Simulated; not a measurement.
{"formula": "MgHg2S3", "space_group": "Imm2", "property": "point defect", "of": {"defect": "Hg on S's site", "site": ["S", "4d", 0, 0.161, 0.2455]}, "method": {"name": "HSE06 supercell at one k-point, with the atoms held where r²SCAN+rVV10 left them after a search in PBEsol, and corrected for its size", "program": "VASP 6.6.1, with our DFT code for the band gap and the permittivities, and pydefect 0.10.1 for the correction"}, "notes": ["Charges from +2 to −4 were calculated, in a supercell of 48 atoms whose images lie 10.1 Å apart. There, at one mean-value k-point, away from Γ, VASP relaxed 24 defect structures with PBEsol, and then, with r²SCAN+rVV10, the best at each charge that the defect held. A relaxation stops, often at its first step in the second functional, once it is predicted to gain under 4 meV more in the first or 8 meV in the second, and that gain is counted. One that runs out of steps may have up to 50 meV left. The size correction (after Kumagai and Oba) uses a static permittivity of 13.0 to 15.6 by axis. Of two sites it is on the one that is lowest at a charge of −4, by 0.58 eV in PBEsol. Its other charges were started only there, and on another site its levels may differ.", "Only the nearest neighbours are listed, so longer bonds may be left out.", "A shallow level's depth isn't the hybrid's own, since the model takes its mass and permittivity from the study in r²SCAN.", "The remaining notes are on the crystal's structure and ground state.", "Without spin–orbit coupling, a narrow gap in r²SCAN+rVV10 of a compound of Sb, Te, Hg or Tl can be too wide as well as too narrow."], "caution": "Some of these results are doubtful; see the notes after them.", "structure": {"cell": {"a": 4.125, "b": 12.313, "c": 5.781}, "sites": [["Mg", "2a", 0, 0, 0], ["Hg", "4d", 0, 0.3348, 0.0057], ["S", "2b", 0, 0.5, 0.2739], ["S", "4d", 0, 0.161, 0.2455]], "relaxed_in": "r²SCAN+rVV10", "starting_structure": "a calculated one from the Alexandria database"}, "values": {"host_band_gap_eV": 1.54, "stable_charges": [2, 1, 0], "transition_levels": [{"charges": "+2/+1", "above_valence_band_eV": 1.5, "below_conduction_band_eV": 0.04, "kind": "shallow donor"}, {"charges": "+1/0", "above_valence_band_eV": 1.53, "below_conduction_band_eV": 0.01, "kind": "shallow donor"}]}, "ground_state": {"method": "r²SCAN+rVV10", "program": "our DFT code", "energy_above_hull_meV_per_atom": 54, "magnetic_order": "none"}, "notes_on_the_results": {"notes": ["From another starting structure this defect rearranged the whole cell, so a lower form exists, its energies are upper limits, and its levels may be wrong.", "VASP then ran HSE06 on three of the defect's structures and on the perfect cell, with the atoms held. Those are the states that were stable in r²SCAN or might become so, and the hybrid hasn't tested any other charge. The valence-band top is the perfect cell's highest level, moved by r²SCAN's step from its k-point to the true top, and the gap of 1.5 eV is HSE06's by our DFT code. These values leave out spin–orbit coupling, which narrows the ground state's gap by 0.02 eV.", "As the Fermi level rises through the gap, the defect's charge goes from +2 to +1, then 0. (+2/+1) is shallow: no deeper state of its electron was found, and a hydrogen-like model with a calculated band mass of 0.15 free-electron masses binds it by roughly 0.041 eV. (+1/0) is shallow: no deeper state of its electron was found, and a hydrogen-like model with a calculated band mass of 0.15 free-electron masses binds it by roughly 0.01 eV. No negative state was found to be stable in the gap.", "Counting from the valence-band top, the study from r²SCAN+rVV10's energies, in the same gap, has (+2/0) at 1.39 eV.", "At a charge of +2, it has 1 Mg at 3.03 Å and 3 Hg at 3.04 to 3.09 Å, where S had 1 Mg at 2.44 Å and 3 Hg at 2.55 Å.", "Another form of this crystal is 1 meV per atom lower, so this one may be unstable to a distortion that this supercell can't hold.", "The remark that a lower form exists rests on a run at a charge of +4, beyond the charges that were calculated here. So a further charge may be stable, but that doesn't show a lower form at any of these."], "on_the_method": {"known_error": "This sort of defect wasn't checked systematically, but donors' levels deeper than 0.1 eV were 0.3 eV from measured ones on average, and anion vacancies' 0.5 eV."}}, "run_times": {"this_property": ["Our DFT code, r²SCAN single point, 2 runs (6 atoms): 4 s (64 k-points) and 12 s (243 k-points) on 4 vCPUs (Intel Xeon 6975P-C).", "Our DFT code, r²SCAN single point with band energies (6 atoms, 144 k-points, bands at 162 k-points): 7 s on 16 vCPUs (AMD EPYC).", "Our DFT code, r²SCAN single point with band energies (6 atoms, 144 k-points, bands at 4 k-points): 7 s on 4 vCPUs (Intel Xeon Platinum 8488C).", "Our DFT code, HSE06 single point (6 atoms, 135 k-points): 48 s on 16 vCPUs (AMD EPYC).", "Our DFT code, r²SCAN single point with band energies (6 atoms, 135 k-points, bands at 4 k-points): 10 s on 4 vCPUs (AMD EPYC).", "Our DFT code, r²SCAN DFPT Γ-point phonons, permittivity and Born charges with their ground state (6 atoms, 144 k-points, 972-point k-mesh for the density and further k-points of its own for the field's response): 58 s on 16 vCPUs (AMD EPYC).", "pydefect, finite-size charge corrections, 33 runs: 2 to 6 s each on 4 vCPUs (AMD EPYC), summing to 97 s.", "Its runs, timed or not, include those on the perfect crystal, and the semilocal search for the defect's structures."]}}